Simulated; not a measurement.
{"formula": "Y2FeAlO6", "space_group": "P2_1/c", "property": "altermagnetism and spin splitting", "method": {"name": "r²SCAN+U (U = 2.5 eV on Fe)", "program": "dft", "known_error": "Its classing of a given order agreed with a second analysis for all 137 antiferromagnets in our tests, so it is as sure as the calculated order and structure."}, "notes": ["These values belong to the calculated collinear order, which may well not be the real one, and another order would have others.", "The remaining notes are on the crystal's structure and ground state.", "In our tests on oxides, the gap in r²SCAN with a U missed measured ones by 0.5 eV on average, and was about as often too wide as too narrow.", "r²SCAN+U can choose the wrong magnetic order, or give one to a crystal that really has none."], "values": {"is_altermagnet": false, "largest_spin_moment_within_a_sphere_μB": 3.99, "best_other_order_less_best_altermagnet_meV_per_magnetic_atom": -0.9}, "structure": {"cell": {"a": 5.236, "b": 5.484, "c": 9.151, "beta": 124.89}, "sites": [["Y", "4e", 0.2339, 0.0634, 0.7498], ["Fe", "2a", 0, 0, 0], ["Al", "2d", 0.5, 0, 0.5], ["O", "4e", 0.1544, 0.1923, 0.4491], ["O", "4e", 0.2566, 0.7065, 0.4466], ["O", "4e", 0.3578, 0.0323, 0.2576]], "relaxed_in": "r²SCAN+U (U = 2.5 eV on Fe)", "starting_structure": "a guess, made by putting other elements into another crystal's structure, and relaxing or resizing it with learned potentials"}, "ground_state": {"method": "r²SCAN+U", "program": "dft", "energy_above_hull_meV_per_atom": 16, "magnetic_order": "antiferromagnetic"}, "notes_on_the_results": {"notes": ["In the calculated order, spins are opposed in all of the Fe–Fe pairs at 5.24 Å and in half at 5.33 Å. The real crystal's pattern can be another.", "It isn't an altermagnet, since a translation takes one spin's atoms to the other's, which makes the two spins' bands the same at every k-point. Of the orders that were searched, the best altermagnet lies 0.9 meV per Fe higher. That compares the best order of each sort on the structure and k-points of the search's rougher runs, and so leaves out what each gains by relaxing."]}}